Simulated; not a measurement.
{"formula": "Cd2SnGeAs4", "space_group": "I-4", "property": "effective masses", "method": {"name": "HSE06 with spin–orbit coupling and without phonons, as the bare bands' conductivity masses, averaged over each edge's carriers at 300 K", "program": "dft"}, "caution": "Some of these results are doubtful; see the notes after them.", "values": {"electron_mass_mₑ": 0.037, "electron_mass_in_the_lightest_direction_mₑ": 0.031, "electron_mass_in_the_heaviest_direction_mₑ": 0.04, "electron_density_of_states_mass_mₑ": 0.032, "effective_density_of_conduction_states_at_300_K_per_cm3": 1.4e+17, "hole_mass_mₑ": 0.3, "hole_mass_in_the_lightest_direction_mₑ": 0.2, "hole_mass_in_the_heaviest_direction_mₑ": 0.41, "hole_density_of_states_mass_mₑ": 0.28, "effective_density_of_valence_states_at_300_K_per_cm3": 3.8e+18}, "structure": {"cell": {"a": 6.033, "c": 11.619}, "sites": [["Cd", "2a", 0, 0, 0], ["Cd", "2c", 0, 0.5, 0.25], ["Sn", "2b", 0, 0, 0.5], ["Ge", "2d", 0, 0.5, 0.75], ["As", "8g", 0.2338, 0.2639, 0.6306]], "relaxed_in": "r²SCAN+rVV10", "starting_structure": "a calculated one from the Materials Project"}, "ground_state": {"method": "r²SCAN+rVV10", "program": "dft", "energy_above_hull_meV_per_atom": 3, "magnetic_order": "none"}, "notes_on_the_results": {"notes": ["Electrons at 300 K, from the DFT code's levels in HSE06, with spin–orbit coupling. The sums are on a k-mesh of 348,480 points, which is filled where there are carriers. HSE06's levels were found at 56 distinct points, and give a gap of 0.34 eV. The electrons lie in one valley at Γ.", "Over all their valleys, the conductivity mass is 0.040 mₑ in the ab plane and 0.031 along c, with a harmonic mean of 0.037. The density-of-states mass is 0.032 mₑ, and so the complexity factor is 0.8, which is that mass over the conductivity mass's harmonic mean in all three directions, both unrounded, to the power 3/2. Among the calculated states within 0.1 eV of the edge, the next band lies at least 1.36 eV higher at the same wavevector.", "By our limits, HSE06 was made self-consistent on a thinned k-mesh here. In our tests such a mesh left light masses up to 7% off where the direct gap was under 0.8 eV.", "The least direct gap is only 0.34 eV. Light masses often go nearly as that gap, and then share HSE06's error in it. Their mean at 300 K can be well above the mass at the edge itself.", "Holes at 300 K, from the DFT code's levels in HSE06, with spin–orbit coupling. The sums are on a k-mesh of 43,200 points, which is filled where there are carriers. HSE06's levels were found at 295 distinct points, and give a gap of 0.34 eV. The holes lie in one valley at Γ.", "Over all their valleys, the conductivity mass is 0.41 mₑ in the ab plane and 0.20 along c, with a harmonic mean of 0.30. The density-of-states mass is 0.28 mₑ, and so the complexity factor is 0.9, which is that mass over the conductivity mass's harmonic mean in all three directions, both unrounded, to the power 3/2. Among the calculated states within 0.1 eV of the edge, the next band lies at least 0.11 eV lower at the same wavevector.", "These values aren't quite converged: between two k-meshes the masses differ by up to 8%, and the complexity factors by up to 8%.", "The remaining notes are on the crystal's structure and ground state.", "In r²SCAN+rVV10, a gap as narrow as this crystal's is often half the real one, or less."], "on_the_method": {"known_error": "We have no test on so narrow a gap, and in our tests on 15 crystals without moments and with gaps over 1 eV, HSE06's electron masses were typically 10% from the measured ones, while holes' are less sure."}}, "run_times": {"this_property": ["HSE06 single point with band energies, 2 runs (8 atoms, 75 k-points): 55 s (bands at 1 k-point) and 74 s (bands at 3 k-points) on 16 vCPUs (Intel Xeon).", "r²SCAN single point with band energies, 2 runs (8 atoms, 32 k-points, bands at 48 k-points): 19 to 21 s each on 4 vCPUs (AMD EPYC).", "r²SCAN+SOC single point with band energies, 2 runs (8 atoms, 32 k-points, bands at 48 k-points): 33 to 68 s each on 16 vCPUs.", "HSE06+SOC single point with band energies, 47 runs (8 atoms, 32 k-points): from 2.9 min (bands at 4 k-points) to 12 min (bands at 10 k-points) on 16 vCPUs, summing to 5.7 h.", "Together these used 93 vCPU-hours."]}}